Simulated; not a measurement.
{"formula": "BiCd4O(BO3)3", "space_group": "Cm", "property": "refractive index and optical absorption", "method": {"name": "r²SCAN with spin–orbit coupling, by independent particles, with the shift that would give HSE06's gap without the coupling, and without excitons, local fields or phonons", "program": "dft", "known_error": "In our tests it missed 15 measured gaps of compounds of Tl, Pb or Bi by 0.4 eV on average, mostly too low, and eight refractive indices were 4% too high."}, "notes": ["Each transition is smeared by 0.1 eV, which limits how well an onset is placed."], "values": {"refractive_index_at_long_wavelengths": 1.98, "electronic_permittivity": 3.91, "refractive_index_at_589_nm": 2.03, "refractive_index_at_589_nm_by_polarisation": {"at 12° from c": 2.01, "along b": 2.03, "at 22° from a": 2.06}, "birefringence_at_long_wavelengths": 0.043, "birefringence_at_589_nm": 0.048, "abbe_number": 22, "onset_of_direct_absorption_at_1_per_μm_eV": 3.91, "onset_above_band_gap_eV": 0.46, "onset_of_direct_absorption_at_10_per_μm_eV": 4.04, "direct_absorption_at_589_nm_per_μm": 0, "efficiency_of_an_ideal_solar_cell_0.5_μm_thick_by_direct_absorption_percent": 0.1}, "structure": {"cell": {"a": 8.003, "b": 15.795, "c": 3.533, "beta": 99.86}, "sites": [["Bi", "2a", 0.0052, 0, -0.0053], ["Cd", "4b", 0.1482, 0.3854, 0.3417], ["Cd", "4b", 0.272, 0.1814, 0.6478], ["B", "2a", 0.3859, 0, 0.719], ["B", "4b", 0.4583, 0.3012, 0.0948], ["O", "2a", 0.213, 0, 0.5936], ["O", "2a", 0.8183, 0, 0.4242], ["O", "4b", 0.098, 0.1464, 0.0827], ["O", "4b", 0.3008, 0.3229, 0.898], ["O", "4b", 0.4785, 0.2298, 0.3165], ["O", "4b", 0.4696, 0.0763, 0.7789]], "relaxed_in": "r²SCAN", "starting_structure": "a measured one from the Crystallography Open Database"}, "ground_state": {"method": "r²SCAN", "program": "dft", "energy_above_hull_meV_per_atom": 3, "magnetic_order": "none"}, "notes_on_the_results": {"notes": ["Every transition is moved up by 0.87 eV, which without the coupling would make the least direct gap 4.20 eV, as in HSE06. The coupling narrows r²SCAN's least direct gap by 0.29 eV, to 3.04 eV, which the shift makes 3.91 eV. It narrows r²SCAN's band gap by 0.11 eV, and the same change turns the 3.55 eV in HSE06 into 3.44 eV.", "Up to 11 eV, the mean ε₂, smoothed, has peaks of 2.2 at 4.4 eV and 3.3 at 9.6 eV.", "Without the coupling, by the same functional and shift, absorption would reach 1 per μm at 4.20 eV, which is 0.65 eV above its band gap of 3.55 eV; the index at 589 nm would be 2.00; the Abbe number would be 27.3; a film's efficiency would be 0.0%.", "The remaining notes are on the crystal's structure and ground state.", "Without spin–orbit coupling, a wide gap in r²SCAN of an oxide of Bi is typically within about 10% of the measured edge of absorption."]}, "run_times": {"this_property": ["r²SCAN single point (18 atoms, 48 k-points): 15 s on 4 vCPUs (Intel Xeon 6975P-C).", "HSE06 single point with band energies (18 atoms, 48 k-points, bands at 4 k-points): 51 s on 16 vCPUs (AMD EPYC).", "r²SCAN+SOC single point with band energies (18 atoms, 48 k-points, with a search for the band edges over many further k-points): 32 s on 16 vCPUs (AMD EPYC).", "r²SCAN+SOC single point with independent-particle optics (18 atoms, 63 k-points, 1,701-point k-mesh for the optics, 100 empty bands): 35 min on 32 vCPUs (Intel Xeon).", "r²SCAN single point with independent-particle optics (18 atoms, 63 k-points, 1,701-point k-mesh for the optics, 50 empty bands): 5.7 min on 16 vCPUs (AMD EPYC).", "r²SCAN single point with independent-particle optics (18 atoms, 81 k-points, 50 empty bands): 12 min on 4 vCPUs (AMD EPYC).", "Together these used 22 vCPU-hours."]}}